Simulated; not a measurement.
{"series": "Loss of Et from MMe3Et as a radical, in the gas", "what_changes": "the central atom, M", "about": "These values are gathered from the members' own records, and the series may have further members that aren't given here. A pair of members is compared in the methods that have both. The methods disagree on it if two put it in opposite orders, each by more than any stated margin, and it's otherwise too close to tell if one is within that margin. Signs are counted likewise. A percentage is null where the mean size is within the margin. Agreement between methods doesn't show that they're right.", "quantities": [{"quantity": "the reaction's enthalpy at 298 K, in kJ/mol", "methods_and_checks": ["Single points, in Gaussian bases, on PBE0-D3(BJ) structures, with shared vibrational and spin–orbit terms. CCSD(T) is in a triple-zeta basis, with MP2's correction to quadruple zeta. A member may never have been made. The check that follows covers only the members that are marked as within it. On 36 measured main-group bond enthalpies (nearly all to H, halogens or alkyls, and none of them to Ga or In), ωB97M-V is off by a mean of 10 kJ/mol (3.1%), and passes the marks that were set beforehand."], "members": [{"member": "SiMe3Et", "note": "It's within the check.", "ωB97M-V": 376.0, "PBE0-D3(BJ)": 350.9, "r²SCAN-D4": 334.2, "ωB97M(2)": 375.2, "CCSD(T)": 368.3}, {"member": "GeMe3Et", "note": "It's within the check.", "ωB97M-V": 319.6, "PBE0-D3(BJ)": 308.8, "r²SCAN-D4": 291.6, "ωB97M(2)": 328.2, "CCSD(T)": 326.3}, {"member": "SnMe3Et", "note": "It's within the check.", "ωB97M-V": 273.6, "PBE0-D3(BJ)": 262.4, "r²SCAN-D4": 243.2, "ωB97M(2)": 280.0, "CCSD(T)": 278.3}], "agreement": {"margin": 4.0, "all methods": {"on_each_member's_sign": {"agree": 3, "disagree": 0}, "on_each_pair's_order": {"agree": 3, "disagree": 0}}, "PBE0-D3(BJ) against ωB97M-V": {"on_each_member's_sign": {"agree": 3, "disagree": 0}, "on_each_pair's_order": {"agree": 3, "disagree": 0}, "mean_difference": -15.7, "mean_absolute_difference_as_percent_of_the_mean_size": 4.9, "mean_absolute_difference_in_changes_between_members_as_percent_of_their_mean_size": 14.0}, "r²SCAN-D4 against ωB97M-V": {"on_each_member's_sign": {"agree": 3, "disagree": 0}, "on_each_pair's_order": {"agree": 3, "disagree": 0}, "mean_difference": -33.4, "mean_absolute_difference_as_percent_of_the_mean_size": 10.3, "mean_absolute_difference_in_changes_between_members_as_percent_of_their_mean_size": 13.5}, "ωB97M(2) against ωB97M-V": {"on_each_member's_sign": {"agree": 3, "disagree": 0}, "on_each_pair's_order": {"agree": 3, "disagree": 0}, "mean_difference": 4.73, "mean_absolute_difference_as_percent_of_the_mean_size": 1.6, "mean_absolute_difference_in_changes_between_members_as_percent_of_their_mean_size": 9.2}, "CCSD(T) against ωB97M-V": {"on_each_member's_sign": {"agree": 3, "disagree": 0}, "on_each_pair's_order": {"agree": 3, "disagree": 0}, "mean_difference": 1.23, "mean_absolute_difference_as_percent_of_the_mean_size": 2.0, "mean_absolute_difference_in_changes_between_members_as_percent_of_their_mean_size": 14.1}}}, {"quantity": "the length of the bond that breaks, in Å", "methods_and_checks": ["Relaxed in PBE0-D3(BJ), in the DFT code. On 33 measured gas-phase bond lengths, PBE0-D3(BJ) is off by a mean of 0.009 Å (0.5%), and passes the marks that were set beforehand."], "members": [{"member": "SiMe3Et", "PBE0-D3(BJ)": 1.883}, {"member": "GeMe3Et", "PBE0-D3(BJ)": 1.96}, {"member": "SnMe3Et", "PBE0-D3(BJ)": 2.159}]}]}